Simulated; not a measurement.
{"title": "Selective deposition: a molecule's loss from a full layer of BuSH [butanethiol] on bare Ru(0001), by heat", "notation": "A star marks what is bound to the surface. Where an atom or a bond is called the face's, it may be the layer's.", "scope": "Only a few sorts of loss were searched, and “the by-product” is whatever leaves the layer. The molecule's going back as it came isn't among them. What a scission leaves on the metal wasn't followed further. No other isomer of what leaves was searched.", "series": [{"series": "Selective deposition: a molecule's loss from a layer of BuSH [butanethiol] on each surface, by heat", "what_changes": "the surface"}, {"series": "Selective deposition: a molecule's loss from a layer of each inhibitor on bare Ru(0001), by heat", "what_changes": "the inhibitor"}], "method": {"slab": "The slab was cut from the bulk crystal, with 4 atomic layers. The lowest 2 are held at the bulk's places. Its pattern was then repeated in a wider cell. It carries a layer of C₄H₉S from BuSH, held by S–Ru bonds (BuSH → C₄H₉S* + ½ H₂), with 9 in the cell, or 5.7 per nm². Learned potentials proposed that packing, and it's full by our own criterion. For each sort of loss up to three molecules were tried, from the half that the potential finds better held (or the nearest pairs, for a disulfide), and the easiest is given. A weaker one may go sooner, and the last ones later. For this record DFT relaxed all but the 50 held atoms of the slab's 226 (Ru₁₀₀C₃₆H₈₁S₉), in a periodic cell of 13.49 by 13.49 Å at 120° (1.57 nm²) that is 30 Å high.", "dft": "Plane-wave PAW DFT, with a cutoff of 510 eV (around which the plane waves fade out), a 2×2 mesh of k-points shifted from Γ by 0.5 and 0.5 of a step, Gaussian smearing of 0.2 eV and a dipole correction. Each gas is one molecule in a box, at the same cutoff. Structures were converged on r²SCAN+rVV10's own forces, to 0.03 eV/Å unless a doubt says otherwise, by our optimiser, in which a learned potential only chooses the next point. Each energy is then a single point with a search for lower electronic states, magnetic ones included. The values in optB88-vdW, rev-vdW-DF2 and RPBE are such single points on r²SCAN+rVV10's structures, and not those methods' own minima or saddles. RPBE has no dispersion term, so can put a state that dispersion binds, as it does a large adsorbed molecule, far too high.", "search_for_reactions": "The sorts of reaction were chosen by rule, from the molecule's groups and the face's sites. Each was searched with the potential PET-MAD (PET-MAD-S 1.6, learned from r²SCAN without spin), with D3(BJ) added, from many conformers at a few sites of each kind, by climbing from half-made bonds and by driving them. DFT followed the likeliest paths of the likeliest sorts, going by their tops and by how firmly their products are held. A product is its own path's unless its outcome says otherwise, and a lower one may lie at another site. A saddle has a negative curvature in DFT, and was followed down on both sides. No barrier was searched for between the layer and a path's own start. A lower path, or another reaction altogether, may exist.", "warnings": "The optimiser's points go through the program's interface for dynamics, which can warn of a trajectory's energy whenever the search jumps to an unrelated structure. A real change of electronic state at a given structure shows against its single point, and is then listed as a doubt.", "states": "All of these are r²SCAN+rVV10's, unless a key names another method. An atom's number is its place in the cell, and a bonded neighbour is any atom within about 1.3 times the sum of the covalent radii, which at a saddle can be a mere contact. Energies count from the surface before the step, with any arriving gas far away. An imaginary wavenumber is from DFT's curvature along a direction that the optimiser's model gave, so its size is a lower limit. Atoms' moments are Hirshfeld's. The dipole is the whole cell's, and is positive where its positive end is on top. Lists of vibrations hold the other atoms still, and so can give a smaller imaginary one. Positions are those of the molecule and the atoms that hold it, with the vacuum along +z."}, "known_errors": ["This method's transition states missed our check against measurements: r²SCAN+rVV10 put 18 of 19, mostly of small molecules on silicon and metals, lower against the gas than experiments do, and was off by 0.38 eV on average (76% of their mean size, or 3.7 decades in a rate at 250 °C), and rev-vdW-DF2 by 0.30 eV (59%). A second check judged r²SCAN+rVV10's mean errors by pass marks that we fixed beforehand. Its measurements are mostly of small molecules, and its desorptions mostly of weakly bound ones, near 200 K. The 55 free-energy barriers to desorption from metals were 22% off, mostly too high, which passes, but is no better than guessing one value for all (rev-vdW-DF2 was 30% off, mostly too low, and misses). Without Au and Ag r²SCAN+rVV10's error is 32%, which would miss. The 31 on bare oxides and graphite were 18% off, which passes (rev-vdW-DF2 was 29% off, and misses). The 20 prefactors of desorption were 1.5 decades off, mostly too high, which only just passes, but is no better than guessing one value for all. The 16 free-energy barriers to a first reaction on metals were 26% off, mostly too low, which misses (rev-vdW-DF2 was 26% off, mostly too low, and misses). The 14 free-energy barriers to a layer's decomposition on metals were 51% off, mostly too high, which misses, and is no better than guessing one value for all (rev-vdW-DF2 was 50% off, and misses). The worst was four times too high, in a perfect layer that left its fragments no free site, and 3 more layers gave no value. The 10 chances that a precursor reacts at a collision were 4.2 decades off, too high in 8, which misses, and is no better than guessing one value for all (rev-vdW-DF2 was 4.0 decades off, too high in 8, and misses). About half of those references are our estimates from the dose that saturates a face, whereas the calculation is for its best site. The 12 chances that H₂ or CH₄ reacts at a collision with a metal were 1.6 decades off, too high in 12, which passes (rev-vdW-DF2 was 1.0 decades off, too high in 10, and passes). The 43 full layers' densities were 27% off, which misses. On metals the outcome was right for 42 of 43 molecules that react on heating, and 18 of 27 that leave whole, which misses. Another 5 of its slowest cases hadn't ended. No rate was checked for a precursor of Mo, Ru or Hf, on a native oxide, or for any precursor on a layer.", "Outside the rates, energies are electronic ones, extrapolated to no smearing, with no zero-point, thermal or entropy terms and no spin–orbit coupling. They hold for this slab and coverage, and the slab's size wasn't varied for this case.", "The layer is one small, perfect patch, and its neighbours' rearranging adds noise to every energy. A molecule beside a gap, a step or an earlier loss may go much sooner. One that has made further bonds to the face or to its neighbours, which this layer leaves out, may go much later.", "These are calculated steps on ideal slabs, and no forecast of whether or where a film grows, even where the methods agree. A rule that we built on such steps called 22 of 50 published cases of selective deposition rightly (44%), where always saying “no selectivity” gets 25."], "doubts": ["Some of these results are doubtful; see the notes after them."], "reactions": [{"sort": "S–C scission", "equation": "C₄H₉S* → C₄H₉* + S*", "reacting_bonds": {"where_the_path's_search_began": "with the C brought to a Ru atom bonded to nine Ru and one S, for the third molecule that was tried", "bonds_to_break": ["S147–C146"], "pairs_that_the_search_drew_together": ["C146–Ru87"]}, "outcome": "One saddle was found on the path. DFT relaxed another start to a lower form of the product than the path's end, and that gives the reaction energy. This path wasn't joined to it.", "values": [{"quantity": "energy of the highest saddle, from the surface before it", "eV": {"r²SCAN+rVV10": 0.73, "optB88-vdW": 0.7, "rev-vdW-DF2": 0.67, "RPBE": 0.88}, "agreement": "The slab's 3 methods with dispersion agree on the sign, and span 0.06 eV, or 8% of r²SCAN+rVV10's value. RPBE, without dispersion, has the same sign as r²SCAN+rVV10."}, {"quantity": "reaction energy with all the products on the surface, from the surface before it", "eV": {"r²SCAN+rVV10": 0.16, "optB88-vdW": 0.09, "rev-vdW-DF2": 0.11, "RPBE": 0.37}, "agreement": "The slab's 3 methods with dispersion agree on the sign, and span 0.07 eV, or 44% of r²SCAN+rVV10's value. RPBE, without dispersion, has the same sign as r²SCAN+rVV10."}], "states": [{"state": "the path's start", "is": "a minimum", "energy_eV": 0.1, "lengths_Å": {"S147–C146": 1.85, "C146–Ru87": 2.74}}, {"state": "the saddle", "is": "a saddle", "energy_eV": 0.73, "lengths_Å": {"S147–C146": 2.33, "C146–Ru87": 2.49}, "imaginary_wavenumber_per_cm": 288, "bonded_neighbours_Å": {"Ru87": "S147 2.37, C146 2.49, 9 Ru at 2.68 to 2.74", "C146": "H155 1.08, H156 1.09, C145 1.51, Ru87 2.49", "S147": "Ru86 2.28, Ru82 2.31, Ru87 2.37"}, "bader_charges_e": {"Ru87": 0.15, "C146": -0.16, "S147": -0.44}, "work_function_eV": 2.9, "dipole_e_Å": 1.94}, {"state": "the path's end", "is": "a minimum", "energy_eV": 0.3, "lengths_Å": {"S147–C146": 2.82, "C146–Ru87": 2.2}, "bonded_neighbours_Å": {"Ru87": "C146 2.20, S147 2.32, 9 Ru at 2.71 to 2.95", "C146": "H156 1.09, H155 1.09, C145 1.53, Ru87 2.20", "S147": "Ru86 2.28, Ru82 2.29, Ru87 2.32"}, "bader_charges_e": {"Ru87": 0.25, "C146": -0.16, "S147": -0.51}, "work_function_eV": 3.01, "dipole_e_Å": 1.84}, {"state": "the products together on the surface", "bonded_neighbours_Å": {"Ru87": "C146 2.19, S147 2.32, 9 Ru at 2.71 to 2.96", "C146": "H156 1.09, H155 1.09, C145 1.52, Ru87 2.19", "S147": "Ru86 2.28, Ru82 2.31, Ru87 2.32"}, "bader_charges_e": {"Ru87": 0.24, "C146": -0.16, "S147": -0.52}, "work_function_eV": 3.01, "dipole_e_Å": 1.85}], "vibrations_at_its_top": {"method": "r²SCAN+rVV10, harmonic, with imaginary wavenumbers written as negative", "moving_atoms": "CH2RuS", "zero_point_energy_less_the_reactants_eV": -0.06, "wavenumbers_per_cm": [3180, 3027, 1401, 1064, 986, 748, 592, 385, 318, 248, 230, 205, 168, 165, -251]}, "positions_Å": {"the saddle": "Ru82 8.08 3.14 12.28; Ru86 9.44 5.44 12.29; Ru87 6.77 5.46 12.47; C145 6.36 4.97 16.15; C146 6.51 5.83 14.92; S147 8.29 4.59 14.07; H155 7.11 6.73 15.07; H156 5.55 6.09 14.47", "the products together on the surface": "Ru82 8.09 3.15 12.28; Ru86 9.43 5.42 12.28; Ru87 6.74 5.44 12.77; C145 5.76 4.67 15.73; C146 6.00 5.83 14.79; S147 8.40 4.53 14.11; H155 6.78 6.50 15.18; H156 5.09 6.42 14.73"}}, {"sort": "loss of an alkene", "equation": "C₄H₉S* → C₄H₈ + SH*", "reacting_bonds": {"where_the_path's_search_began": "with a hydrogen going to an S atom bonded to one C and three Ru, for the second molecule that was tried", "bonds_to_form": ["H167–S161"], "bonds_to_break": ["S161–C160", "C159–H167"]}, "outcome": "Two saddles were found on the path. The path gave no sound product, so that was searched for apart, with the potential, and relaxed by DFT.", "doubts": ["Some of these results are doubtful; see the notes after them."], "values": [{"quantity": "energy of the highest saddle, from the surface before it", "eV": {"r²SCAN+rVV10": 1.74, "optB88-vdW": 1.6, "rev-vdW-DF2": 1.62, "RPBE": 1.53}, "agreement": "The slab's 3 methods with dispersion agree on the sign, and span 0.14 eV, or 8% of r²SCAN+rVV10's value. RPBE, without dispersion, has the same sign as r²SCAN+rVV10."}, {"quantity": "reaction energy with all the products on the surface, from the surface before it", "eV": {"r²SCAN+rVV10": 0.79, "optB88-vdW": 0.66, "rev-vdW-DF2": 0.69, "RPBE": 0.43}, "agreement": "The slab's 3 methods with dispersion agree on the sign, and span 0.13 eV, or 16% of r²SCAN+rVV10's value. RPBE, without dispersion, has the same sign as r²SCAN+rVV10."}, {"quantity": "reaction energy with the by-product in the gas, from the surface before it", "eV": {"r²SCAN+rVV10": 1.17, "optB88-vdW": 1.29, "rev-vdW-DF2": 1.07, "RPBE": -0.19}, "agreement": "The slab's 3 methods with dispersion agree on the sign, and span 0.22 eV, or 19% of r²SCAN+rVV10's value. RPBE, without dispersion, has the opposite sign to r²SCAN+rVV10."}], "notes": ["Where two minima follow each other on the path, the saddle between them wasn't located. They can differ in conformation or in bonding."], "states": [{"state": "saddle 2", "is": "a saddle", "energy_eV": 1.74, "lengths_Å": {"H167–S161": 1.61, "S161–C160": 3.53, "C159–H167": 1.41}, "angles_deg": {"C160–S161–H167": 24, "C159–H167–S161": 174}, "imaginary_wavenumber_per_cm": 1976, "bonded_neighbours_Å": {"C159": "H168 1.09, C160 1.37, C158 1.51", "C160": "H170 1.08, H169 1.08, C159 1.37", "S161": "H167 1.61, Ru99 2.34, Ru98 2.34, Ru94 2.35", "H167": "S161 1.61"}, "bader_charges_e": {"C159": -0.07, "C160": -0.08, "S161": -0.58, "H167": 0.17}, "moments_muB": {"cell": 0.28, "C159": 0.0, "C160": 0.18, "S161": 0.0, "H167": 0.02}, "work_function_eV": 2.95, "dipole_e_Å": 1.9}, {"state": "the path's end", "is": "a minimum", "energy_eV": 0.79, "lengths_Å": {"H167–S161": 1.51, "S161–C160": 3.26, "C159–H167": 3.78}, "bonded_neighbours_Å": {"C159": "H168 1.09, C160 1.33, C158 1.49", "C160": "H170 1.08, H169 1.08, C159 1.33", "S161": "H167 1.51, Ru99 2.33, Ru94 2.33, Ru98 2.50", "H167": "S161 1.51, Ru98 1.87"}, "bader_charges_e": {"C159": -0.04, "C160": -0.04, "S161": -0.38, "H167": -0.04}, "work_function_eV": 3.0, "dipole_e_Å": 1.86, "other_bonds_since_the_reactants": "Ru98–H167 formed"}, {"state": "the settled product", "bonded_neighbours_Å": {"C159": "H168 1.09, H167 1.09, C160 1.52, C158 1.53", "C160": "H170 1.09, H169 1.10, C159 1.52, S161 1.85", "S161": "C160 1.85, Ru94 2.32, Ru98 2.34, Ru99 2.43", "H167": "C159 1.09"}, "bader_charges_e": {"C159": 0.07, "C160": -0.05, "S161": -0.41, "H167": -0.02}, "work_function_eV": 2.85, "dipole_e_Å": 1.98}], "notes_on_the_results": {"doubts": ["Another proposed path, which might be lower, came to nothing in DFT. What stays took another site.", "The surface after the step isn't the equation's product, since H167–S161 parted again as it relaxed."]}}], "rates": {"about": "Rates are by transition-state theory, from each named method's energies on r²SCAN+rVV10's structures, with a value for each temperature. The spread is the range of the methods' logarithms. rev-vdW-DF2 and optB88-vdW are close kin, so their agreement shows little. Gases are ideal, with their translation, rigid rotation, symmetry number and spin. Calculated vibrations are r²SCAN+rVV10's harmonic ones, of the whole molecule and of the surface's light atoms that it engages. A small imaginary one counts as real, and any under 50 cm⁻¹ is raised to that. Estimated vibrations come from a rule of ours, which turns a gas's rigid motions into soft vibrations and is fitted to calculated ones, so their prefactors are only typical ones. On 919 calculated states, most of them outside that fit, it misses the free energy's thermal part by 12% on average (about 13-fold in a rate at 280 °C), and by far more with bulky ligands, so it's shifted to match a like calculated state where there is one. Every site is taken to cover 0.2 nm², to match the calculated one, to ignore its neighbours and to trap each molecule that strikes it while it's empty. Desorption follows from that by detailed balance. “At once” marks a constant over kT/h, about 10¹³ s⁻¹, where this theory fails and no spread is given. A reaction's rate is how fast an unreacted site is converted for good, if that were its only reaction. A product can fall back until its by-product leaves, or until a further step uses it up, which is assumed to take a second. Only the time that a site spends unreacted is counted, so a rate can exceed that step's. A layer's group that leaves as a molecule counts as lost only once it's in the gas. Tunnelling, other conformers and a weakly bound molecule's free gliding are left out, so the spread isn't the whole error. These are single steps on an ideal face, and not rates of growth.", "celsius": [150, 250, 350, 450], "reactions": [{"equation": "C₄H₉S* → C₄H₉* + S*", "note": "By r²SCAN+rVV10 at 150 °C its product mostly falls back, so its rate rests on the assumed further step, and would be higher if that is quicker, as when its parts move apart on the metal or one of them desorbs.", "vibrations": "calculated and estimated", "over_its_transition_state": {"log10_prefactor_per_second_at_250_C": 13.1, "arrhenius_activation_energy_eV_at_250_C": {"r²SCAN+rVV10": 0.7, "rev-vdW-DF2": 0.65, "optB88-vdW": 0.68}, "log10_rate_constant_per_second": {"r²SCAN+rVV10": [4.7, 6.3, 7.4, 8.2], "rev-vdW-DF2": [5.4, 6.8, 7.8, 8.6], "optB88-vdW": [5.0, 6.5, 7.6, 8.3], "spread": [0.7, 0.5, 0.4, 0.4]}}, "log10_reverse_rate_constant_per_second": {"r²SCAN+rVV10": [6.1, 7.5, 8.5, 9.2], "rev-vdW-DF2": [6.3, 7.7, 8.6, 9.3], "optB88-vdW": [5.6, 7.1, 8.1, 8.9], "spread": [0.7, 0.6, 0.5, 0.4]}, "log10_rate_of_first_reaching_its_product_per_site_per_second": {"r²SCAN+rVV10": [4.7, 6.3, 7.4, 8.2], "rev-vdW-DF2": [5.4, 6.8, 7.8, 8.6], "optB88-vdW": [5.0, 6.5, 7.6, 8.3], "spread": [0.7, 0.5, 0.4, 0.4]}, "log10_rate_per_site_per_second_if_it_were_the_only_reaction": {"r²SCAN+rVV10": [-1.5, -1.3, -1.1, -1.0], "rev-vdW-DF2": [-0.9, -0.8, -0.8, -0.7], "optB88-vdW": [-0.6, -0.6, -0.5, -0.5], "spread": [0.9, 0.7, 0.6, 0.5]}}, {"equation": "C₄H₉S* → C₄H₈ + SH*", "vibrations": "estimated", "over_its_transition_state": {"log10_prefactor_per_second_at_250_C": 13.1, "arrhenius_activation_energy_eV_at_250_C": {"r²SCAN+rVV10": 1.66, "rev-vdW-DF2": 1.54, "optB88-vdW": 1.52}, "log10_rate_constant_per_second": {"r²SCAN+rVV10": [-6.7, -2.9, -0.3, 1.5], "rev-vdW-DF2": [-5.3, -1.8, 0.6, 2.3], "optB88-vdW": [-5.0, -1.6, 0.8, 2.5], "spread": [1.7, 1.3, 1.1, 1.0]}}, "log10_reverse_rate_constant_per_second": {"r²SCAN+rVV10": [1.0, 3.4, 5.0, 6.2], "rev-vdW-DF2": [1.2, 3.6, 5.2, 6.3], "optB88-vdW": [1.1, 3.5, 5.1, 6.3], "spread": [0.2, 0.2, 0.2, 0.1]}, "desorption_of_its_by_product": {"log10_rate_constant_per_second": {"r²SCAN+rVV10": [12.2, "at once", "at once", "at once"], "rev-vdW-DF2": [12.3, "at once", "at once", "at once"], "optB88-vdW": [9.4, 10.9, 12.0, 12.7], "spread": [2.9, null, null, null]}}, "log10_rate_per_site_per_second_if_it_were_the_only_reaction": {"r²SCAN+rVV10": [-6.7, -2.9, -0.3, 1.5], "rev-vdW-DF2": [-5.3, -1.8, 0.6, 2.3], "optB88-vdW": [-5.0, -1.6, 0.8, 2.5], "spread": [1.7, 1.3, 1.1, 1.0]}}]}, "notes_on_the_results": {"doubts": ["The layer is crowded, in that its weakest molecule gains 1.0 eV less than a lone one in r²SCAN+rVV10. Any one molecule's loss can relieve that, so a fast loss may only thin the layer.", "In C₄H₉S* → C₄H₉* + S* nothing was followed to the gas. Its products were reached by no joined path, and may still lie far above their lowest places. So the molecule may decompose nearly as fast as it crosses that top.", "Some states of C₄H₉S* → C₄H₈ + SH* were found at another of the layer's molecules than its first path, so the atoms that are listed for those may be a bystander's."]}, "run_times": ["r²SCAN+rVV10 relaxation, with the learned potential PET-MAD choosing the steps, 3 runs (214 to 226 atoms): 321 to 1,878 s each on 16 vCPUs (AMD EPYC, Intel Xeon).", "r²SCAN+rVV10 single point, with a search for lower electronic states, 9 runs (214 to 226 atoms): 1,844 to 6,242 s each on 16 vCPUs (AMD EPYC, Intel Xeon).", "search for the step's paths with the learned potential PET-MAD and D3(BJ), 2 runs (226 atoms): 3,550 to 6,204 s each on 32 vCPUs (AMD EPYC).", "r²SCAN+rVV10 search for saddles and their ends in the DFT code, with the learned potential PET-MAD choosing the steps, 2 runs (226 atoms): 5,147 to 17,654 s each on 16 vCPUs (AMD EPYC).", "a run of the DFT code that needed more memory (226 atoms): 1,224 s on 16 vCPUs (AMD EPYC).", "rev-vdW-DF2 single point, with a search for lower electronic states (226 atoms): 583 s on 32 vCPUs (AMD EPYC).", "optB88-vdW single point, with a search for lower electronic states, 3 runs (214 to 226 atoms): 740 to 1,335 s each on 16 vCPUs (AMD EPYC, Intel Xeon).", "RPBE single point, with a search for lower electronic states, 3 runs (214 to 226 atoms): 1,035 to 3,930 s each on 16 vCPUs (AMD EPYC, Intel Xeon).", "rev-vdW-DF2 single points on 2 structures in the DFT code, with a search for lower electronic states (226 atoms): 2,316 s on 16 vCPUs (AMD EPYC).", "optB88-vdW single points on 2 structures in the DFT code, with a search for lower electronic states (226 atoms): 2,815 s on 16 vCPUs (AMD EPYC).", "RPBE single points on 2 structures in the DFT code, with a search for lower electronic states (226 atoms): 2,732 s on 16 vCPUs (AMD EPYC).", "r²SCAN+rVV10 search for saddles and their ends in the DFT code, with the learned potential PET-MAD choosing the steps (226 atoms): 28,717 s on 32 vCPUs (AMD EPYC).", "r²SCAN+rVV10 single point, with a search for lower electronic states, 7 runs (226 atoms): 786 to 1,885 s each on 32 vCPUs (AMD EPYC, Intel Xeon).", "r²SCAN+rVV10 relaxation of a molecule in the DFT code, with the learned potential PET-MAD choosing the steps (12 atoms): 54 s on 8 vCPUs (Intel Xeon).", "r²SCAN+rVV10 single point of a molecule in the DFT code, with a search for lower electronic states (12 atoms): 77 s on 8 vCPUs (Intel Xeon).", "search for the lowest product with the learned potential PET-MAD and D3(BJ) (226 atoms): 682 s on 32 vCPUs (Intel Xeon).", "rev-vdW-DF2 single point, with a search for lower electronic states, 2 runs (214 to 226 atoms): 1,011 to 1,138 s each on 16 vCPUs (Intel Xeon).", "rev-vdW-DF2 single point of a molecule in the DFT code, with a search for lower electronic states (12 atoms): 24 s on 8 vCPUs (Intel Xeon).", "optB88-vdW single point of a molecule in the DFT code, with a search for lower electronic states (12 atoms): 24 s on 8 vCPUs (Intel Xeon).", "RPBE single point of a molecule in the DFT code, with a search for lower electronic states (12 atoms): 12 s on 8 vCPUs (Intel Xeon).", "rev-vdW-DF2 single points on 4 structures in the DFT code, with a search for lower electronic states (226 atoms): 1,563 s on 32 vCPUs (AMD EPYC).", "optB88-vdW single points on 4 structures in the DFT code, with a search for lower electronic states (226 atoms): 5,279 s on 32 vCPUs (Intel Xeon).", "RPBE single points on 4 structures in the DFT code, with a search for lower electronic states (226 atoms): 5,185 s on 32 vCPUs (Intel Xeon).", "r²SCAN+rVV10 force constants by finite differences in the DFT code, 2 runs (226 atoms): 2,200 to 4,076 s each on 16 vCPUs (AMD EPYC, Intel Xeon).", "r²SCAN+rVV10 relaxation, with the learned potential PET-MAD choosing the steps (226 atoms): 1,753 s on 32 vCPUs (AMD EPYC)."]}